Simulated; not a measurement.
{"formula": "Ta4WMo5", "space_group": "P4/mmm", "property": "plasma frequency and Fermi velocity", "method": {"name": "r²SCAN", "program": "The DFT code and BoltzTraP2 26.3.1", "known_error": "In our tests on 28 metals, its plasma frequencies missed the measured ones by 13% in the median and were mostly too high, most of all in the magnets Fe and FeSn, at 1.7 and 2.6 times the measured."}, "notes": ["BoltzTraP2 interpolated the bands from 1995 irreducible k-points. The sums over the Fermi surface are at 300 K, without spin–orbit coupling. The plasma frequency is Drude's, unscreened. All electrons are taken to have one mean free path λ, which isn't calculated. Correlations that make electrons heavier are left out."], "values": {"plasma_frequency_eV": 7.17, "rms_fermi_velocity_1e5_m_per_s": 8.35, "resistivity_times_mean_free_path_1e-16_ohm_m2": 8.48, "lowest_plasma_frequency_eV": 6.64, "highest_plasma_frequency_eV": 7.41, "resistivity_times_mean_free_path_along_best_axis_1e-16_ohm_m2": 7.87, "resistivity_times_mean_free_path_along_worst_axis_1e-16_ohm_m2": 10.1}, "structure": {"cell": {"a": 3.203, "c": 16.044}, "sites": [["Ta", "2g", 0, 0, 0.1987], ["Ta", "2g", 0, 0, 0.3994], ["W", "1a", 0, 0, 0], ["Mo", "1d", 0.5, 0.5, 0.5], ["Mo", "2h", 0.5, 0.5, 0.0966], ["Mo", "2h", 0.5, 0.5, 0.2983]], "relaxed_in": "r²SCAN", "starting_structure": "a calculated one from the Alexandria database"}, "ground_state": {"method": "r²SCAN", "program": "dft", "energy_above_hull_meV_per_atom": 13, "magnetic_order": "none"}, "notes_on_the_results": {"notes": ["The plasma frequency is 7.41 eV in the ab plane and 6.64 along c, with a root mean square of 7.17. On their own k-mesh, these sums have 0.46 states per eV and atom at the Fermi level.", "The resistivity times λ is 7.87 × 10⁻¹⁶ Ω m² in the ab plane and 10.1 along c, with a harmonic mean of 8.48."]}, "run_times": {"this_property": ["r²SCAN single point with band energies (10 atoms, 288 k-points, bands at 57 k-points): 16 s on 4 vCPUs (AMD EPYC).", "r²SCAN single point with band energies, 9 runs (10 atoms, 288 k-points): from 12 s (bands at 132 k-points) to 27 s (bands at 814 k-points) on 16 vCPUs (AMD EPYC), summing to 2.8 min.", "BoltzTraP2, band interpolation and Boltzmann transport, 5 runs (10 atoms, 11 bands): from 9 s (57 irreducible k-points) to 35 s (1,995 irreducible k-points) on 4 vCPUs (Intel Xeon), summing to 89 s.", "Together these used 52 vCPU-minutes."]}}